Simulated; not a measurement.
{"formula": "EuAl3(BO3)4", "space_group": "C2", "property": "surface energy and band edges", "of": {"face": "(1 0 0)", "termination": "O, with half a plane of O at 0.19 Å, AlB at 0.32 Å, half a plane of O at 0.86 Å and O at 1.51 Å beneath it as cut"}, "method": {"name": "r²SCAN on a slab, with HSE06 for the band edges that are marked so", "program": "dft", "known_error": "Magnets with a gap are untested, and on ten faces of other crystals ionisation energies were on average 0.8 eV too low in r²SCAN and 0.4 eV off in HSE06, and up to 1.7 and 1.1 too low."}, "notes": ["The slab was started in the crystal's magnetic order, and no other was tried at the face.", "Its f electrons can settle in other orbitals than the crystal's, which isn't checked directly. In our tests that moved a metal's surface energy by about 0.1 J/m², and made an oxide's far too high.", "The band edges are the crystal's own, and leave out the face's states in the gap.", "The moments are sizes, for each element's outermost atoms, however deep those lie. Each is within a sphere whose radius is about 0.4 of its atom's shortest bond, so a change in that bond at the face changes the value by that alone.", "The cut isn't flat, but goes round some atoms.", "The cut breaks 11.0 Al–O (1.85 to 1.93 Å) and 3.7 Eu–O (2.40 Å) bonds per nm², for the two new faces together.", "The slab's atoms weren't shaken in DFT, so any distortion that orders the orbitals at the face may have been missed. In our tests with a U on six faces whose ions have a choice of orbitals, shaking lowered two surface energies, by 12 and 23%.", "The slab is bare and stoichiometric. A learned potential (PET-OMat) chose its cut and starting positions, from which r²SCAN relaxed it, with its middle held. A reconstruction may have been missed.", "The remaining notes are on the crystal's structure and ground state.", "r²SCAN puts Eu's filled 4f levels too high, which narrows the gap of a compound of divalent Eu or closes it, and its volume can be 5% too small. It also binds trivalent Eu too weakly, by about 0.6 eV for each Eu atom beyond its usual error, in our test against measurement.", "Beside the open 4f shell of trivalent Ce, Eu or Yb, the gap in r²SCAN usually opens at the 4f levels, and was 4 to 8 times too narrow in our tests on five oxides.", "r²SCAN can choose the wrong magnetic order, or give one to a crystal that really has none."], "caution": "The crystal's structure or ground state is in some doubt; see the notes after the results.", "values": {"surface_energy_J_per_m2": 1.29, "ionisation_energy_eV": 6.79, "electron_affinity_eV": 6.41, "ionisation_energy_hse06_eV": 8.09, "electron_affinity_hse06_eV": 5.16, "gap_at_face_eV": 0.22, "filled_surface_states_above_valence_top_eV": 0.16, "tensile_surface_stress_averaged_over_directions_N_per_m": 0.6, "outer_atoms_move_out_from_slab_middle_A": {"O": 0.06}, "moment_within_spheres_of_topmost_atoms_μB": {"Eu": 6.01}, "their_moment_within_spheres_in_the_crystal_μB": {"Eu": 5.97}}, "structure": {"cell": {"a": 7.308, "b": 9.226, "c": 5.925, "beta": 114.28}, "sites": [["Eu", "2a", 0, 0, 0], ["Al", "2a", 0, 0.5759, 0], ["Al", "4c", 0.2191, 0.2378, 0.5493], ["B", "2b", 0, 0.519, 0.5], ["B", "2b", 0, 0.9587, 0.5], ["B", "4c", 0.2175, 0.2945, 0.0569], ["O", "2b", 0, 0.1084, 0.5], ["O", "2b", 0, 0.3689, 0.5], ["O", "4c", 0.074, 0.5931, 0.3518], ["O", "4c", 0.1031, 0.8898, 0.3863], ["O", "4c", 0.1703, 0.2135, 0.2174], ["O", "4c", 0.1985, 0.442, 0.0362], ["O", "4c", 0.2, 0.728, 0.0897]], "relaxed_in": "r²SCAN", "starting_structure": "a calculated one from the Materials Project", "slab": {"atoms": 120, "thickness_A": 20.0, "surface_cell": {"a": 5.92, "b": 9.23, "gamma": 90.0}}}, "ground_state": {"method": "r²SCAN", "program": "dft", "energy_above_hull_meV_per_atom": 0, "magnetic_order": "ferromagnetic", "kind_of_order_is_decided_in_this_method": false}, "notes_on_the_results": {"notes": ["The remaining notes are on the crystal's structure and ground state.", "The crystal's relaxation began in space group R32 with 20 atoms in the primitive cell, and didn't keep that symmetry.", "Its Eu has a moment of about 6 μB, which marks it as trivalent, or nearly so. The real trivalent ion has no moment in its ground state, since its orbital moment, which is left out here, cancels its spin. r²SCAN also puts its one empty majority-spin 4f level at or just above the Fermi level, which closes any real gap or makes it far too narrow.", "The magnetic order is undecided, since the lowest states are too close to rank with confidence."]}, "run_times": {"this_property": ["The learned potential PET-OMat, first guess at the structure, which DFT may not use (20 atoms): 13 s on 4 vCPUs (AMD EPYC).", "The learned potential PET-OMat, screening and relaxations of candidate slabs, 4 runs: from 3.6 min (at most 96 atoms, 1 face) to 10 min (at most 200 atoms, 3 faces) on 16 vCPUs (AMD EPYC), summing to 26 min.", "r²SCAN single point, 23 runs (spin-polarised): from 21 s (20 atoms, 175 k-points) to 5.7 min (60 atoms, 100 k-points, cell with vacuum) on 16 vCPUs (AMD EPYC), summing to 59 min.", "r²SCAN relaxation in a fixed cell, 11 runs (spin-polarised, cell with vacuum): from 75 s (40 atoms, 16 k-points, 5 steps) to 4.1 min (60 atoms, 49 k-points, 6 steps) on 16 vCPUs (AMD EPYC), summing to 25 min.", "r²SCAN single point with band energies, 5 runs (spin-polarised): from 12 s (20 atoms, 96 k-points, bands at 1 k-point) to 6.2 min (60 atoms, 100 k-points, bands at 38 k-points, cell with vacuum) on 16 vCPUs (AMD EPYC), summing to 24 min.", "r²SCAN single point with band energies (20 atoms, 36 k-points, bands at 1 k-point, spin-polarised): 19 s on 4 vCPUs (AMD EPYC).", "HSE06 single point with band energies (20 atoms, 36 k-points, bands at 5 k-points, spin-polarised): 51 s on 16 vCPUs (AMD EPYC).", "HSE06 single point, 4 runs (spin-polarised, cell with vacuum): from 3.9 min (40 atoms, 16 k-points) to 4.7 min (80 atoms, 6 k-points) on 16 vCPUs (AMD EPYC), summing to 17 min.", "Together these used 41 vCPU-hours.", "These runs were for 4 cuts of its faces together."]}}